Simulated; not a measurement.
{"formula": "Zr3Co2Ga4", "space_group": "C2/m", "property": "plasma frequency and Fermi velocity", "method": {"name": "r²SCAN", "program": "The DFT code and BoltzTraP2 26.3.1", "known_error": "In our tests on 28 metals, its plasma frequencies missed the measured ones by 13% in the median and were mostly too high, most of all in the magnets Fe and FeSn, at 1.7 and 2.6 times the measured."}, "notes": ["BoltzTraP2 interpolated the bands from 3151 irreducible k-points. The sums over the Fermi surface are at 300 K, without spin–orbit coupling, averaged over magnetic domains. The plasma frequency is Drude's, unscreened. All electrons are taken to have one mean free path λ, which isn't calculated. Correlations that make electrons heavier are left out.", "These are the figures of the magnetic order that is given, and can change much with that order.", "The remaining notes are on the crystal's structure and ground state.", "r²SCAN puts the magnetic metals Cr, Fe and Co too low in energy beside many of their compounds, so one that has been made can seem unstable, most of all where that element is among its competing phases.", "r²SCAN can give a metal moments that are too large, or that the real one lacks, and can choose the wrong order."], "caution": "The crystal's structure or ground state is in some doubt; see the notes after the results.", "values": {"plasma_frequency_eV": 2.22, "rms_fermi_velocity_1e5_m_per_s": 2.71, "resistivity_times_mean_free_path_1e-16_ohm_m2": 29.5, "lowest_plasma_frequency_eV": 1.76, "highest_plasma_frequency_eV": 2.53, "resistivity_times_mean_free_path_along_best_axis_1e-16_ohm_m2": 23.0, "resistivity_times_mean_free_path_along_worst_axis_1e-16_ohm_m2": 43.0}, "structure": {"cell": {"a": 9.987, "b": 4.1, "c": 7.852, "beta": 110.27}, "sites": [["Zr", "2a", 0, 0, 0], ["Zr", "4i", 0.3593, 0, 0.3174], ["Co", "4i", 0.3174, 0, 0.642], ["Ga", "4i", 0.0795, 0, 0.3952], ["Ga", "4i", 0.2878, 0, 0.9314]], "relaxed_in": "r²SCAN", "starting_structure": "a calculated one from the Alexandria database"}, "ground_state": {"method": "r²SCAN", "program": "dft", "energy_above_hull_meV_per_atom": 35, "magnetic_order": "antiferromagnetic"}, "notes_on_the_results": {"notes": ["The plasma frequency is 2.53 eV at 3° from a, 2.29 along b and 1.76 at 3° from the normal to the ab plane, with a root mean square of 2.22. On their own k-mesh, these sums have 0.43 states per eV and atom at the Fermi level.", "The resistivity times λ is 23.0 × 10⁻¹⁶ Ω m² at 4° from a, 28.6 along b and 43.0 at 4° from the normal to the ab plane, with a harmonic mean of 29.5.", "The remaining notes are on the crystal's structure and ground state.", "The crystal lies 35 meV per atom above another structure of this formula, one built by analogy with a form of Tm₃Co₂In₄, in space group P-6."]}, "run_times": {"this_property": ["r²SCAN single point with band energies, 13 runs (18 atoms, 288 k-points, spin-polarised): from 53 s (bands at 136 k-points) to 4.0 min (bands at 525 k-points) on 16 vCPUs, summing to 25 min.", "BoltzTraP2, band interpolation and Boltzmann transport, 4 runs (18 atoms, 16 bands): from 3 s (136 irreducible k-points) to 50 s (3,151 irreducible k-points) on 4 vCPUs (Intel Xeon), summing to 63 s.", "Together these used 6.7 vCPU-hours."]}}